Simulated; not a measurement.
{"series": "Capture at the (0/-1) level of Pd_Si in silicon, alone and with a neighbouring defect", "what_changes": "the neighbour", "about": "These values are gathered from the members' own records, and the series may have further members that aren't given here. A pair of members is compared in the methods that have both. The methods disagree on it if two put it in opposite orders, each by more than any stated margin, and it's otherwise too close to tell if one is within that margin. Signs are counted likewise. A percentage is null where the mean size is within the margin. Agreement between methods doesn't show that they're right.", "quantities": [{"quantity": "the level above the valence band, in eV", "methods_and_checks": ["DFT, in supercells of 120 to 224 sites, with the screened hybrid HSE06, r²SCAN with 1/ε∞ of exact exchange (DD-r²SCAN), the middle-range hybrid HISS and plain r²SCAN. Each has its own band edges and its own curves, along the line between the two charges' minima. A small v is a vacancy. HSE06's levels passed their lab check, missing 55 measured ones, mostly in Si, Ge and GaN, by 0.13 eV on average (10% of the gap), while HISS's and r²SCAN's failed it. HSE06's differences within a host missed by 0.14 eV, nearly their own mean size, its only three in oxides were about 0.4 eV too shallow, and no gate oxide or silicon nitride was checked."], "members": [{"member": "Pd_Si", "note": "Its own record has further notes.", "HSE06": 0.88, "DD-r²SCAN": 0.85, "HISS": 1.04, "r²SCAN": 0.69}, {"member": "Pd_Si–H_i", "note": "Its own record has further notes.", "HSE06": 0.81, "DD-r²SCAN": 0.8, "HISS": 1.04, "r²SCAN": 0.61}], "agreement": {"margin": 0.03, "all methods": {"on_each_member's_sign": {"agree": 2, "disagree": 0}, "on_each_pair's_order": {"agree": 0, "disagree": 0, "too_close_to_tell": 1}}, "DD-r²SCAN against HSE06": {"on_each_member's_sign": {"agree": 2, "disagree": 0}, "on_each_pair's_order": {"agree": 1, "disagree": 0}, "mean_difference": -0.02, "mean_absolute_difference_as_percent_of_the_mean_size": 2.4, "mean_absolute_difference_in_changes_between_members_as_percent_of_their_mean_size": 28.6}, "HISS against HSE06": {"on_each_member's_sign": {"agree": 2, "disagree": 0}, "on_each_pair's_order": {"agree": 0, "disagree": 0, "too_close_to_tell": 1}, "mean_difference": 0.195, "mean_absolute_difference_as_percent_of_the_mean_size": 23.1, "mean_absolute_difference_in_changes_between_members_as_percent_of_their_mean_size": 100.0}, "r²SCAN against HSE06": {"on_each_member's_sign": {"agree": 2, "disagree": 0}, "on_each_pair's_order": {"agree": 1, "disagree": 0}, "mean_difference": -0.195, "mean_absolute_difference_as_percent_of_the_mean_size": 23.1, "mean_absolute_difference_in_changes_between_members_as_percent_of_their_mean_size": 14.3}}}, {"quantity": "the mean of the two charges' relaxation energies, in eV", "methods_and_checks": ["DFT, in supercells of 120 to 224 sites, with the screened hybrid HSE06, r²SCAN with 1/ε∞ of exact exchange (DD-r²SCAN), the middle-range hybrid HISS and plain r²SCAN. Each has its own band edges and its own curves, along the line between the two charges' minima. A small v is a vacancy. These missed their lab check: 20 in HSE06, mostly in GaN, were too large by 0.17 eV on average (53% of their mean), as an offset and not a factor, though changes within a host were good to 28%."], "members": [{"member": "Pd_Si", "note": "Its own record has further notes.", "HSE06": 0.15, "DD-r²SCAN": 0.14, "HISS": 0.17, "r²SCAN": 0.12}, {"member": "Pd_Si–H_i", "note": "Its own record has further notes.", "HSE06": 0.19, "DD-r²SCAN": 0.17, "HISS": 0.21, "r²SCAN": 0.14}], "agreement": {"margin": 0.03, "all methods": {"on_each_member's_sign": {"agree": 2, "disagree": 0}, "on_each_pair's_order": {"agree": 0, "disagree": 0, "too_close_to_tell": 1}}, "DD-r²SCAN against HSE06": {"on_each_member's_sign": {"agree": 2, "disagree": 0}, "on_each_pair's_order": {"agree": 0, "disagree": 0, "too_close_to_tell": 1}, "mean_difference": -0.015, "mean_absolute_difference_as_percent_of_the_mean_size": 8.8, "mean_absolute_difference_in_changes_between_members_as_percent_of_their_mean_size": 25.0}, "HISS against HSE06": {"on_each_member's_sign": {"agree": 2, "disagree": 0}, "on_each_pair's_order": {"agree": 1, "disagree": 0}, "mean_difference": 0.02, "mean_absolute_difference_as_percent_of_the_mean_size": 11.8, "mean_absolute_difference_in_changes_between_members_as_percent_of_their_mean_size": 0.0}, "r²SCAN against HSE06": {"on_each_member's_sign": {"agree": 2, "disagree": 0}, "on_each_pair's_order": {"agree": 0, "disagree": 0, "too_close_to_tell": 1}, "mean_difference": -0.04, "mean_absolute_difference_as_percent_of_the_mean_size": 23.5, "mean_absolute_difference_in_changes_between_members_as_percent_of_their_mean_size": 50.0}}}, {"quantity": "the classical barrier to capturing an electron, in eV, where the level is in the gap and the curves give one under 2.5", "methods_and_checks": ["DFT, in supercells of 120 to 224 sites, with the screened hybrid HSE06, r²SCAN with 1/ε∞ of exact exchange (DD-r²SCAN), the middle-range hybrid HISS and plain r²SCAN. Each has its own band edges and its own curves, along the line between the two charges' minima. A small v is a vacancy. These missed their lab check: half of 16 in HSE06 were 0.12 to 2.3 eV where the measured activation energy is under 0.09, so a high one doesn't show that the real capture is slow."], "members": [{"member": "Pd_Si", "note": "Its own record has further notes. HSE06's, DD-r²SCAN's, HISS's and r²SCAN's rest on an extended curve.", "HSE06": 0.02, "DD-r²SCAN": 0.05, "HISS": 0.09, "r²SCAN": 0.0}, {"member": "Pd_Si–H_i", "note": "Its own record has further notes.", "r²SCAN": 0.0}]}]}